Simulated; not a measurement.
{"formula": "La8Ge5Se", "space_group": "I-4", "property": "magnetic ground state among collinear orders", "method": {"name": "r²SCAN", "program": "dft", "known_error": "On metals with no moment on V to Ni or in an f shell in our tests, it told rightly whether a magnet has a net moment or is an antiferromagnet in 4 of 7, gave moments to 7 of 18 that have no magnetic order, and made weak magnets' moments several times too large. Its competing phases and elements may have used any of our builds. Put on one zero, their energies agreed within 0.13 meV per atom in nine of ten, but about one magnetic run in fifty ended in another state."}, "notes": ["The moments are spins alone, and a site's is that within a sphere whose radius is about 0.4 of its atom's shortest bond.", "A label such as La1 counts that element's sites, in the structure's order.", "The polarisation is averaged over about 0.1 eV."], "caution": "Some of these results are doubtful; see the notes after them.", "values": {"magnetic_order": "ferromagnetic", "kind_of_order_is_decided_in_this_method": false, "net_moment_μB_per_formula_unit": 1.7, "magnetisation_T": 0.048, "site_moments_μB": {"La1": 0.08, "La2": 0.09}, "spin_polarisation_at_fermi_level_percent": 37, "list_of_orders": [{"order": "parallel spins", "energy_meV_per_magnetic_atom": 0}, {"order": "no moments", "energy_meV_per_magnetic_atom": 2.2}]}, "structure": {"cell": {"a": 9.348, "c": 9.355}, "sites": [["La", "8g", 0.067, 0.3144, 0.9378], ["La", "8g", 0.0703, 0.181, 0.3089], ["Ge", "2a", 0, 0, 0], ["Ge", "8g", 0.1263, 0.248, 0.6244], ["Se", "2c", 0, 0.5, 0.25]], "relaxed_in": "r²SCAN", "starting_structure": "a calculated one from the Alexandria database"}, "ground_state": {"method": "r²SCAN", "program": "dft", "energy_above_hull_meV_per_atom": 27}, "notes_on_the_results": {"notes": ["By their coarse meshes of k-points, the list's energies can be several meV off.", "The magnetic order is undecided, since the lowest states are too close to rank with confidence. One of them has no moments, and the values are for another. The pairs that Se bridges at over 140° are La–Se–La at 6.11 Å (160°). DFT often gives a metal weak moments that the real one lacks, so this one's may not be real.", "This is the lowest state found from eight collinear starts. The list's distances and energies, per La, are from rougher runs with fewer k-points, on the structure relaxed from parallel spins. With the full k-points, and relaxed only where that promised a gain, the best other state lies 1.6 meV per La higher."]}}